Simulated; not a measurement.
{"formula": "BaZn3In2O7", "space_group": "P6_3mc", "property": "band gap under pressure", "method": {"name": "r²SCAN, from cells of slightly less and more volume with the shape and atoms relaxed, at 0 K", "program": "dft", "known_error": "In our tests of r²SCAN on nine mostly stiff crystals without moments, the gap's dE/d ln V was on average 1.0 eV from the measured one and its dE/dP 7 meV per GPa, though a soft crystal's error per GPa can be many times that."}, "notes": ["The remaining notes are on the crystal's structure and ground state.", "The gap of an oxide of Zn, Cd, In or tetravalent Sn in r²SCAN is often half the real one."], "caution": "Some of these results are doubtful; see the notes after them.", "values": {"gap_slope_with_pressure_meV_per_GPa": 27.2, "gap_slope_with_log_volume_eV": -3.4, "least_direct_gap_slope_with_log_volume_eV": -3.4, "hydrostatic_bulk_modulus_GPa": 125}, "structure": {"cell": {"a": 6.354, "c": 10.337}, "sites": [["Ba", "2b", "1/3", "2/3", 0], ["Zn", "6c", 0.1766, 0.8234, 0.3407], ["In", "2a", 0, 0, 0.0982], ["In", "2b", "1/3", "2/3", 0.6567], ["O", "2a", 0, 0, 0.2985], ["O", "6c", 0.1744, 0.8256, 0.5313], ["O", "6c", 0.4921, 0.5079, 0.7824]], "relaxed_in": "r²SCAN", "starting_structure": "a calculated one from the Open Quantum Materials Database"}, "ground_state": {"method": "r²SCAN", "program": "dft", "energy_above_hull_meV_per_atom": 28, "band_gap_eV": 1.55, "magnetic_order": "none"}, "notes_on_the_results": {"notes": ["With 2% less and more volume (steps of 0.02 in ln V), and the shape and atoms relaxed, the pressure changes by +2.61 and −2.37 GPa, which is a bulk modulus of 125 GPa. Each 1% of volume changes a by 0.29% and c by 0.41%.", "The r²SCAN gap changes by +68 meV when squeezed and by −68 meV when stretched, so dE/d ln V is −3.40 eV and dE/dP is 27.2 meV per GPa.", "The gap stays direct, so the least direct gap has nearly the same slope.", "A small strain leads to a lower energy, so the structure may be unstable, and these results are for it with its symmetry kept."]}, "run_times": {"this_property": ["r²SCAN relaxation in a fixed cell, 5 runs (26 atoms, 144 k-points): from 16 s (2 steps) to 37 s (5 steps) on 16 vCPUs (AMD EPYC), summing to 2.1 min.", "r²SCAN single point with band energies, 3 runs (26 atoms, 48 k-points, bands at 34 k-points): 13 to 15 s each on 16 vCPUs (AMD EPYC), summing to 43 s.", "Together these used 45 vCPU-minutes."]}}